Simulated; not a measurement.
{"formula": "MoO3Cl", "space_group": "P1", "property": "orbital make-up of the electronic states", "method": {"name": "r²SCAN+rVV10, with Löwdin's projections of the states", "program": "our DFT code", "known_error": "In our tests on 61 crystals, our DFT code and VASP agreed within 0.05 eV on a centre and 1 point on a share nine times in ten, but another choice of orbitals often changes a share by 10 to 60% of itself, and typically moves a centre by 0.1 eV, or by 0.3 for an early metal's d and 0.7 for a metal's p."}, "notes": ["Our DFT code projects the states on free atoms' orbitals, made orthogonal by Löwdin's method, and our own script averages over energy, so counts and shares are approximate.", "A shell's centre is the mean energy of the middle 80% of its filled states, over all its element's atoms, and its marks are the means around their 10% and 90% points. Its count includes its share of the bonds, so a formally empty shell has one too.", "What a shell has below the lowest energy that is counted, as in the 2s bands of N, O and F, is left out, so its count can be short.", "Energies are from the valence-band top, and states are counted down to −12 eV. A shell may have gaps between its marks, so its centre is a mean and needn't be a level. Weight in a distant band can pull a mark far out, and the centre too.", "The shares of the highest filled and the lowest empty state are means over any states that are degenerate with them. Those within 0.3 eV can differ, since a flatter band nearby can outweigh that state.", "The rest of the states lies in shells that aren't named, such as most elements' outer s, or in no orbital, as between the atoms. Most metals' empty p shells aren't projected on, so their neighbours' counts and shares take in part of that weight."], "caution": "The crystal's structure or ground state is in some doubt; see the notes after the results.", "structure": {"cell": {"a": 3.769, "b": 7.148, "c": 7.5, "alpha": 62.18, "beta": 80.53, "gamma": 90.1}, "sites": [["Mo", "1a", 0, 0, 0], ["Mo", "1a", 0.1839, 0.5734, 0.8486], ["O", "1a", 0.0808, 0.7629, 0.9555], ["O", "1a", 0.1018, 0.2937, 0.89], ["O", "1a", 0.2646, 0.7232, 0.5937], ["O", "1a", 0.5613, 0.0226, 0.9367], ["O", "1a", 0.6208, 0.534, 0.9135], ["O", "1a", 0.9266, 0.9069, 0.2542], ["Cl", "1a", 0.61, 0.441, 0.4385], ["Cl", "1a", 0.7901, 0.2029, 0.3886]], "relaxed_in": "r²SCAN+rVV10", "starting_structure": "a calculated one from the Alexandria database"}, "values": {"filled_shells": {"Mo 4d": {"electrons_per_atom": 3.3, "centre_eV": -4.71, "lower_mark_eV": -6.2, "upper_mark_eV": -3.1}, "O 2p": {"electrons_per_atom": 4.7, "centre_eV": -3.03, "lower_mark_eV": -5.6, "upper_mark_eV": -1.2}, "Cl 3p": {"electrons_per_atom": 4.8, "centre_eV": -2.38, "lower_mark_eV": -5.3, "upper_mark_eV": -0.4}}, "shares_within_0.3_eV_of_the_valence_band_top_percent": {"Cl 3p": 61, "O 2p": 39, "the rest": 1}, "shares_within_0.3_eV_of_the_conduction_band_bottom_percent": {"Mo 4d": 79, "O 2p": 18, "the rest": 2}, "shares_of_the_highest_filled_state_percent": {"O 2p": 99}, "shares_of_the_lowest_empty_state_percent": {"Mo 4d": 84, "O 2p": 14, "the rest": 2}}, "ground_state": {"method": "r²SCAN+rVV10", "program": "our DFT code", "energy_above_hull_meV_per_atom": 86, "magnetic_order": "none"}, "notes_on_the_results": {"notes": ["The remaining notes are on the crystal's structure and ground state.", "The crystal's relaxation moved far from the starting structure.", "At its size, the gap in r²SCAN+rVV10 is typically 20 to 40% too narrow, by our tests, and can be under half the real one."]}, "run_times": {"this_property": ["Our DFT code, r²SCAN+rVV10 single point with density of states (10 atoms, 200 k-points, 1,215-point k-mesh for the density of states): 85 s on 16 vCPUs (Intel Xeon)."]}}